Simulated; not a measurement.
{"formula": "Ca", "space_group": "Fm-3m", "property": "sound speeds, the Debye temperature, and rough estimates of the thermal conductivity", "method": {"name": "Christoffel's equation for sound, starting from the crystal as relaxed in BLYP", "program": "dft", "run_in": "BLYP", "by_quantity": ["Debye temperature, longitudinal speed of sound, transverse speed of sound: BLYP, from the elastic constants"], "in_general": "The elastic constants, from strained cells in the ground state's own method, give the speeds and the Debye temperature. Cahill's model gives the conductivity of a glass, and Slack's formula a rough one for the crystal, with no scattering calculated and the anharmonicity guessed from Poisson's ratio. In our test on 51 measured crystals, with r²SCAN's elastic constants, Slack's was typically off by a factor of 2.6, either way. The ground state's own program gives the stresses. Our own scripts fit the elastic constants to them, and apply the published formulas."}, "structure": {"cell": {"a": 5.539}, "sites": [["Ca", "4a", 0, 0, 0]], "relaxed_in": "BLYP", "starting_structure": "a measured one from the Crystallography Open Database"}, "values": {"longitudinal_sound_speed_of_a_polycrystal_in_km/s": 3.87, "shear_sound_speed_of_a_polycrystal_in_km/s": 1.97, "Debye_mean_of_the_sound_speeds_in_km/s": 2.18, "highest_sound_speed_in_any_direction_in_km/s": 4.17, "lowest_sound_speed_in_any_direction_in_km/s": 1.48, "acoustic_impedance_of_a_polycrystal_in_MRayl": 6.1, "Debye_temperature_from_the_elastic_constants_in_K": 186, "least_lattice_thermal_conductivity_at_300_K_by_Cahill's_model_in_W/(m_K)": 0.35, "lattice_thermal_conductivity_at_300_K_by_Slack's_formula_in_W/(m_K)": null}, "notes_on_the_results": {"notes": ["Sound, from the elastic constants by the DFT code's BLYP: in a polycrystal 3.87 km/s lengthwise and 1.97 in shear, from a bulk modulus of 15.4 GPa, a shear modulus of 6.1 GPa and a density of 1.57 g/cm³. Its acoustic impedance is 6.1 MRayl.", "The three waves' speeds in km/s are 3.57, 2.38 and 2.38 along a. Over all directions they range from 1.48 to 4.17.", "Debye temperature: 186 K, from a mean speed of 2.18 km/s, which is over the single crystal's directions and weights the slowest waves most.", "Cahill's model gives 0.35 W/(m K) at 300 K for the conductivity that its lattice would have as a glass, which is roughly the least that it could have.", "In BLYP it is a metal, whose electrons carry and scatter heat, so Slack's estimate is left out."]}, "run_times": {"this_calculation": ["BLYP relaxation in a fixed cell for the elastic constants, 2 runs (1 atom, 21×21×21 k-mesh, 1 step): 4 to 5 s each on 4 vCPUs (AMD EPYC)."]}}